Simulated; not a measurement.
{"formula": "Zr3GeAs2", "space_group": "Immm", "property": "relaxed structure and formation energy", "method": {"name": "r²SCAN", "program": "dft", "known_error": "On compounds other than oxides and halides in our tests, it missed measured formation enthalpies by 0.06 eV per atom and volumes by 1.6% on average. Its competing phases and elements may have used any of our builds. Put on one zero, their energies agreed within 0.13 meV per atom in nine of ten, but about one magnetic run in fifty ended in another state."}, "notes": ["A learned potential took the relaxation's first steps, and DFT finished it. No distortion of lower symmetry was looked for, except any that an order of spins or orbitals brings, so the crystal may be unstable against one.", "The hull is built from a list of measured and predicted phases of these elements, in the same method. Most of those were relaxed by a learned potential and then loosely by DFT, which in a few left the potential's cell as it was.", "In our tests the cohesive energies of 22 transition metals missed by 0.4 eV per atom on average, and a compound carries its elements' errors in proportion.", "The states at the Fermi level are averaged over about 0.1 eV.", "A label such as Zr1 counts that element's sites, in the structure's order.", "The formation energy is relative to ω-Zr (lower in r²SCAN than its usual form), diamond Ge and black As (not its usual form).", "Our list of phases has no other structure of this formula, so none was compared."], "structure": {"cell": {"a": 3.859, "b": 5.462, "c": 11.609}, "sites": [["Zr", "2a", 0, 0, 0], ["Zr", "4i", 0, 0, 0.3353], ["Ge", "2d", 0.5, 0, 0.5], ["As", "4j", 0.5, 0, 0.167]], "relaxed_in": "r²SCAN", "before_relaxation": {"source": "a calculated one from the Alexandria database", "space_group": "Immm", "cell": {"a": 3.865, "b": 5.492, "c": 11.635}, "sites": [["Zr", "2a", 0, 0, 0], ["Zr", "4i", 0, 0, 0.3336], ["Ge", "2d", 0.5, 0, 0.5], ["As", "4j", 0.5, 0, 0.1666]]}}, "values": {"formation_energy_eV_per_atom": -1.149, "energy_above_hull_meV_per_atom": 30, "cohesive_energy_eV_per_atom": 5.6, "band_gap_eV": 0.0, "states_at_fermi_level_per_eV_per_atom": 0.46, "unenhanced_sommerfeld_coefficient_mJ_per_K2_per_mol_of_atoms": 1.08, "density_g_per_cm3": 6.74, "volume_Å3_per_atom": 20.39, "magnetic_order": "none", "dimensions_of_bonding": 3, "is_polar": false, "nearest_neighbours_Å": {"Zr–Ge": 2.72, "Zr–As": 2.73}, "neighbours": {"Zr1": "2 Ge at 2.73 Å and 4 As at 2.73 Å", "Zr2": "2 Ge at 2.72 Å and 4 As (2 at 2.73 and 2 at 2.75 Å) [ZrAs₄, with angles of 89, 90 and 179°]", "Ge": "6 Zr (4 at 2.72 and 2 at 2.73 Å) [octahedron]", "As": "6 Zr (4 at 2.73 and 2 at 2.75 Å) [AsZr₆ octahedron]"}, "shortest_distances_of_other_pairs_Å": {"Zr–Zr": 3.82, "Ge–Ge": 3.86}, "lowest_mixture_of_other_formulas": [{"formula": "ZrAs", "space_group": "P6_3/mmc", "share_of_atoms": 0.667, "formation_energy_eV_per_atom": -1.332, "structure_is_from": "the Materials Project"}, {"formula": "ZrGe", "space_group": "Pnma", "share_of_atoms": 0.333, "formation_energy_eV_per_atom": -0.875, "structure_is_from": "the Materials Project"}], "energy_above_that_mixture_meV_per_atom": 30}, "notes_on_the_results": {"notes": ["Through its 4 As, Zr1 shares edges with 4 Zr, and corners with 12 Zr (Zr–As–Zr 90 to 180°). Through its 4 As, Zr2 shares edges with 5 Zr, and corners with 10 Zr (Zr–As–Zr 89 to 180°). That count leaves out Ge.", "No lower state came from starting with parallel spins."]}, "run_times": {"relaxation_and_ground_state": ["The learned potential PET-MAD, first guess at the structure, which DFT may not use (6 atoms): 12 s on 4 vCPUs (Intel Xeon).", "r²SCAN single point, 5 runs (6 atoms): from 7 s (243 k-points, light settings) to 19 s (960 k-points) on 4 vCPUs (AMD EPYC), summing to 57 s.", "r²SCAN relaxation (6 atoms, 320 k-points, 4 steps): 19 s on 4 vCPUs (AMD EPYC).", "r²SCAN relaxation (6 atoms, 960 k-points, 4 steps): 13 s on 16 vCPUs (AMD EPYC).", "r²SCAN single point with band energies (6 atoms, 360 k-points, bands at 307 k-points): 7 s on 16 vCPUs (AMD EPYC).", "Together these used 11 vCPU-minutes."]}}